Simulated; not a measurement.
{"formula": "Mn2ZnAs2", "space_group": "C2", "property": "the band gap in LAK, TASK, mTASK or HLE17, semilocal stand-ins for a hybrid", "method": {"name": "a meta-GGA made for gaps, starting from the crystal as relaxed in r²SCAN", "program": "VASP 6.6.1", "settings": {"functional": "TASK"}, "run_in": "TASK", "in_general": "Each meta-GGA is self-consistent on the ground state's structure and magnetic order, without spin–orbit coupling. Against measured gaps, our mean signed errors for s–p semiconductors and for insulators over 4.5 eV were: TASK +0.1 and −0.5 eV, mTASK +0.4 and +0.5, LAK −0.2 and −2.4, HLE17 −0.3 and −1.7, and r²SCAN −0.6 and −2.5. All were low for oxides with empty d shells, and TASK averaged −0.7 in oxides and fluorides. VASP gives the levels, and our own scripts find the band edges. Any check in GPAW calls Libxc through a wrapper of our own for LAK and HLE17, and makes some of its PAW files afresh.", "caveats": ["This follows a structure of 1991, with all the Zn in octahedra. The real crystal may have Zn and Mn mixed."]}, "structure": {"cell": {"a": 6.626, "b": 4.449, "c": 6.719, "beta": 100.05}, "sites": [["Mn", "4c", 0.1672, 0, 0.3729], ["Zn", "2a", 0, 0.2421, 0], ["As", "4c", 0.2207, 0.013, 0.7603]], "relaxed_in": "r²SCAN", "starting_structure": "a calculated one from the Materials Project"}, "values": {"band_gap_in_TASK_in_eV": 0.94, "excess_of_the_least_direct_gap_over_the_band_gap_in_TASK_in_eV": 0.14}, "notes_on_the_results": {"notes": ["Band gap in TASK, by VASP, on the structure and in the magnetic order that r²SCAN gave: 0.94 eV, indirect. The least direct gap is 1.08 eV. That is in the zone of the magnetic cell, which is twice as large as the crystal's primitive cell and folds its bands.", "Band gap in r²SCAN itself, by our DFT code in the ground state: 0.62 eV, indirect.", "Moments within atomic spheres in TASK: Mn 4.17 μB (r²SCAN has 3.95)."]}, "run_times": {"this_calculation": ["VASP, TASK ground state and band-edge search, including its r²SCAN start (10 atoms, 120 k-points, spin-polarised): 76 min on 16 vCPUs (AMD EPYC)."]}}